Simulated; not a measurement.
{"formula": "Cs2AmO2F4", "space_group": "C2/m", "property": "band gap", "method": {"name": "HSE06, without phonons or spin–orbit coupling", "program": "our DFT code", "known_error": "We have no test on such magnets, and in our tests on four magnetic dioxides of actinides HSE06 missed the measured gap by 0.3 eV on average."}, "notes": ["The least direct gap is taken within one spin.", "With americium this gap may depend on the code: in our one test, of its diiodide, VASP's was 0.4 eV narrower than our DFT code's.", "Spin–orbit coupling, which is left out, splits a partly filled f shell, and may change this gap markedly.", "Coordinates of k are in the reciprocal axes of the conventional cell.", "The remaining notes are on the crystal's structure and ground state.", "Nearly all the compounds of Am from which the hull is built are copies of like elements' compounds, so a missing competing phase is likelier than usual.", "A partly filled 5f shell has several states in r²SCAN, and a calculation can end in one that is up to 0.1 eV per atom above the lowest, with another gap and another ranking of the magnetic orders. In our tests against measurement, r²SCAN bound trivalent americium too weakly, by about 0.8 eV for each Am atom, and tetravalent by 0.4. So it can make americium divalent where it really isn't.", "r²SCAN puts the filled 5f levels of americium too high and the empty ones too low, so the real gap may be much wider than r²SCAN's, as it was by 1.5 to 2 eV in our tests of three dioxides.", "r²SCAN can choose the wrong magnetic order, or give one to a crystal that really has none."], "caution": "The crystal's structure or ground state is in some doubt; see the notes after the results.", "structure": {"cell": {"a": 10.924, "b": 6.766, "c": 4.903, "beta": 90.5}, "sites": [["Cs", "4i", 0.3423, 0, 0.7034], ["Am", "2a", 0, 0, 0], ["O", "4i", 0.1214, 0, 0.2369], ["F", "8j", 0.0912, 0.2465, 0.7884]], "relaxed_in": "r²SCAN", "starting_structure": "a guess, made by putting other elements into another crystal's structure, with its cell estimated from like compounds, by learned potentials and a fit to DFT's volumes"}, "values": {"band_gap_eV": 3.7, "gap_type": "indirect", "valence_top_at": "zone-boundary point k = (1, 0, −0.5)", "conduction_bottom_at": "zone-boundary point k = (0, 0, 0.5)", "least_direct_gap_eV": 3.74, "least_direct_gap_at": "zone-boundary point k = (1, 0, −0.5)", "band_gap_with_spin_orbit_eV": null}, "ground_state": {"method": "r²SCAN", "program": "our DFT code", "energy_above_hull_meV_per_atom": 0, "band_gap_eV": 1.77, "band_gap_with_spin_orbit_eV": 1.61, "magnetic_order": "ferromagnetic", "kind_of_order_is_decided_in_this_method": false}, "notes_on_the_results": {"notes": ["Both edges belong to the majority spin.", "HSE06 with spin–orbit coupling isn't set up here for magnets. The change that the coupling makes in r²SCAN would leave a gap of 3.54 eV, but what it does to this partly filled shell there needn't hold in HSE06.", "The remaining notes are on the crystal's structure and ground state.", "The ground state's moments on americium are the spins alone, without the orbital moments that spin–orbit coupling brings. The real moments on americium, and their order, may be quite different, or they may vanish.", "The magnetic order is undecided, since the lowest states are too close to rank with confidence."]}, "run_times": {"this_property": ["Our DFT code, HSE06 single point with band energies, 2 runs (9 atoms, 50 k-points, bands at 4 k-points, spin-polarised): 2.0 to 2.2 min each on 16 vCPUs (AMD EPYC).", "Our DFT code, PBEsol+U single point, 2 runs (9 atoms, 18 k-points, spin-polarised): 12 s each on 4 vCPUs (Intel Xeon).", "Our DFT code, PBEsol+U search for the lowest filling of the orbitals (9 atoms, 18 k-points, spin-polarised, light settings): 97 s on 4 vCPUs (Intel Xeon).", "Together these used 76 vCPU-minutes."]}}